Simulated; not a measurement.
{"formula": "In4GaSn4", "space_group": "P2/m", "property": "electric field gradients and quadrupole couplings", "method": {"name": "r²SCAN", "program": "dft", "known_error": "In our tests on 74 crystals, 83 quadrupole couplings of various elements lay typically 10% from the measured ones, and within 25% four times in five, though small ones can be far off."}, "notes": ["The gradients are for atoms at rest. Vzz is the tensor's principal value of largest size. A coupling is the size of eQVzz/h, for the isotope's tabulated quadrupole moment Q (Stone, IAEA, INDC(NDS)-0833, 2021). A site's number counts its element's sites in the structure's order.", "Spin–orbit coupling is left out, which can move the gradients at and beside In and Sn. In our tests it moved some heavy elements' by next to nothing, and Bi's in Bi₂Se₃ by over half.", "The remaining notes are on the crystal's structure and ground state.", "r²SCAN puts grey tin, the reference for Sn, about 0.1 eV per atom too far below white tin, the metal (against the real difference in Mehl et al., arXiv:2010.07168). So a metal's formation energy can be about 0.1 eV too high for each Sn atom, as our fit to measured intermetallics also finds, with a wide scatter. That changes its energy above the hull only where elemental Sn is a competing phase."], "caution": "Some of these results are doubtful; see the notes after them.", "structure": {"cell": {"a": 3.215, "b": 8.965, "c": 8.301, "beta": 100.87}, "sites": [["In", "4o", 0.3319, 0.3319, 0.6676], ["Ga", "1a", 0, 0, 0], ["Sn", "2i", 0, 0.328, 0], ["Sn", "2m", 0.3621, 0, 0.6822]], "relaxed_in": "r²SCAN", "starting_structure": "a calculated one from the Alexandria database"}, "values": {"sites": {"In": {"Vzz_1e21_V_per_m2": -5.66, "asymmetry": 0.3, "isotope": "115In", "quadrupole_coupling_size_MHz": 106, "highest_NQR_line_MHz": 17.5}, "Ga": {"Vzz_1e21_V_per_m2": 2.94, "asymmetry": 0.53, "Vzz_axis": "at 90° to its shortest bond (to Sn)", "isotope": "69Ga", "quadrupole_coupling_size_MHz": 12.2, "highest_NQR_line_MHz": 6.35}, "Sn1": {"Vzz_1e21_V_per_m2": 5.36, "asymmetry": 0.78}, "Sn2": {"Vzz_1e21_V_per_m2": -14.4, "asymmetry": 0.05}}}, "ground_state": {"method": "r²SCAN", "program": "dft", "energy_above_hull_meV_per_atom": 83, "magnetic_order": "none"}, "notes_on_the_results": {"notes": ["By Löwdin's projections, Ga's p orbital along the axis of Vzz holds 0.58 electrons, and the two across it 0.64 each on average. These counts move charge from anions to cations, so they compare only between sites with like neighbours, and to about 0.03 electron. In our tests an imbalance of under 0.2 electron followed the gradient poorly.", "At In, Sn1 and Sn2, a coarser mesh of k-points may change the gradient by up to a quarter, or by 0.04 × 10²¹ V/m² where it is small.", "The remaining notes are on the crystal's structure and ground state.", "The crystal's relaxation began in space group P-1 with 9 atoms in the primitive cell, and ended within 0.03 Å of the higher symmetry of space group P2/m."]}, "run_times": {"this_property": ["r²SCAN single point with electric field gradients, 2 runs (9 atoms): 33 s (840 k-points) and 71 s (1,680 k-points) on 16 vCPUs (AMD EPYC).", "r²SCAN single point (9 atoms, 384 k-points): 26 s on 16 vCPUs (AMD EPYC).", "Together these used 35 vCPU-minutes."]}}